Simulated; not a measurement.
{"formula": "Ba2YSbO6", "space_group": "Fm-3m", "property": "point defect", "of": {"defect": "Ba on Y's site"}, "method": {"name": "DD-RSH-CAM supercell at one k-point, with the atoms held where r²SCAN left them after a search in PBEsol, and corrected for its size", "program": "VASP 6.6.1, with our DFT code for the band gap and the permittivities, and pydefect 0.10.1 for the correction", "known_error": "This sort of defect wasn't checked systematically, but donors' levels deeper than 0.1 eV were 0.4 eV from measured ones on average, and anion vacancies' 0.2 eV."}, "notes": ["VASP then ran DD-RSH-CAM on four of the defect's structures and on the perfect cell, with the atoms held. Those are the states that were stable in r²SCAN or might become so, and the hybrid hasn't tested any other charge. The valence-band top is the perfect cell's highest level, moved by r²SCAN's step from its k-point to the true top, and the gap of 7.2 eV is DD-RSH-CAM's by our DFT code. These values leave out spin–orbit coupling, which hardly changes the ground state's gap. DD-RSH-CAM's share of exact exchange falls from 100% at short range to 25% at long range, which is the inverse of the crystal's electronic permittivity, and is half way between at 0.3 Å.", "This Ba has no valence electron left to give once the defect's charge is −1, so at +1 the further holes are on the host's atoms, some of which may have formed a new bond. Only the nearest neighbours are listed, so longer bonds may be left out.", "In our tests on nine oxides of Zn, Cd or main-group metals, DD-RSH-CAM's gap was always wider than the measured one, by 0.7 eV on average. So this gap may be too wide, and levels may lie nearer one edge or both than is given.", "The remaining notes are on the crystal's structure and ground state.", "The gap in r²SCAN is typically 20 to 30% too narrow, by our tests."], "caution": "Some of these results are doubtful; see the notes after them.", "structure": {"cell": {"a": 8.434}, "sites": [["Ba", "8c", 0.25, 0.25, 0.25], ["Y", "4a", 0, 0, 0], ["Sb", "4b", 0.5, 0.5, 0.5], ["O", "24e", 0.2639, 0, 0]], "relaxed_in": "r²SCAN", "starting_structure": "a calculated one from the Materials Project"}, "values": {"host_band_gap_eV": 7.15, "stable_charges": null, "transition_levels": [{"charges": "+2/+1", "above_valence_band_eV": null, "below_conduction_band_eV": null}, {"charges": "+1/-1", "above_valence_band_eV": null, "below_conduction_band_eV": null}]}, "ground_state": {"method": "r²SCAN", "program": "our DFT code", "energy_above_hull_meV_per_atom": 0, "magnetic_order": "none"}, "notes_on_the_results": {"notes": ["Charges from +3 to −1 were calculated, in a supercell of 60 atoms whose images lie 10.3 Å apart. There, at one mean-value k-point, away from Γ, VASP relaxed 13 defect structures with PBEsol, and then, with r²SCAN, the best at each charge that the defect held. A relaxation stops, often at its first step in the second functional, once it is predicted to gain under 4 meV more in the first or 8 meV in the second, and that gain is counted. One that runs out of steps may have up to 50 meV left. The size correction (after Kumagai and Oba) uses a static permittivity of 22.", "As the Fermi level rises through the gap, the defect's charge seems to go from +2 to +1, then −1. (+2/+1) isn't settled, and came out 0.60 eV above the valence-band top and 6.55 eV below the conduction-band bottom. (+1/−1) isn't settled: at a charge of 0, not every starting structure settled in the search for a distortion that traps its hole. Whatever that state's energy, the charges +1 and −1 cross 1.41 eV above the valence-band top and 5.75 eV below the conduction-band bottom, so the acceptor level is at least that deep. The charge of +1 may not be stable at all, since the state at a charge of 0 may lie lower.", "Counting from the valence-band top, the study from r²SCAN's energies, in HSE06's gap of 5.7 eV, has (+1/−1) unsettled at 0.48 eV.", "At a charge of −1, it has 6 O at 2.40 Å, where Y had 6 O at 2.23 Å. At a charge of +1, it has 6 O at 2.36 to 2.65 Å, where Y had 6 O at 2.23 Å, and lies 0.4 Å off the site, and one O atom has moved 2.1 Å off its site. At a charge of +2, with one unpaired electron and 77% of the atoms' spin on two O, it has 6 O at 2.36 to 2.66 Å, where Y had 6 O at 2.23 Å, and lies 0.4 Å off the site, and one O atom has moved 2.2 Å off its site.", "At a charge of +2, DD-RSH-CAM leaves a force of 5.4 eV/Å, net of any in the perfect cell, on an atom, so that state might gain up to some tenths of an eV by relaxing.", "Not every starting structure settled in the search for a distortion that traps a hole at a charge of −1, so a lower state at a charge of 0 may have been missed.", "These further numbers aren't settled. By DD-RSH-CAM's own states, at +2, +1, 0 and −1, (0/−1) lies 1.37 eV inside the valence band."]}, "run_times": {"this_property": ["Our DFT code, r²SCAN DFPT permittivity and Born charges with their ground state (10 atoms, 4×4×4 k-mesh, further k-points of its own for the field's response): 9 s on 4 vCPUs (AMD EPYC 9R45).", "Our DFT code, RPA@r²SCAN dielectric matrix at one q-point with its ground state (10 atoms, 4 k-points, 1,346 empty bands, 150 eV screening cutoff): 13 s on 16 vCPUs (AMD EPYC).", "Our DFT code, DD-RSH-CAM single point (10 atoms, 4×4×4 k-mesh): 26 s on 16 vCPUs (AMD EPYC).", "Our DFT code, DD-RSH-CAM's screened stand-in single point with band energies (10 atoms, 4×4×4 k-mesh, bands at 1 k-point): 24 s on 16 vCPUs (AMD EPYC).", "Our DFT code, HSE06 single point with band energies (10 atoms, 4×4×4 k-mesh, bands at 1 k-point): 16 s on 16 vCPUs (AMD EPYC).", "Our DFT code, r²SCAN single point with band energies (10 atoms, 5×5×5 k-mesh, bands at 4 k-points): 8 s on 4 vCPUs (Intel Xeon).", "Our DFT code, r²SCAN DFPT Γ-point phonons, permittivity and Born charges with their ground state (10 atoms, 4×4×4 k-mesh, further k-points of its own for the field's response): 40 s on 4 vCPUs (AMD EPYC).", "pydefect, finite-size charge corrections, 19 runs: 2 to 4 s each on 4 vCPUs, summing to 43 s.", "Its runs, timed or not, include those on the perfect crystal, and the semilocal search for the defect's structures."]}}